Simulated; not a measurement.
{"formula": "CaWO4", "space_group": "I4_1/a", "property": "sound speeds, the Debye temperature, and rough estimates of the thermal conductivity", "method": {"name": "Christoffel's equation for sound, starting from the crystal as relaxed in AM05", "program": "VASP 6.6.1", "run_in": "AM05", "by_quantity": ["Debye temperature, longitudinal speed of sound, transverse speed of sound: AM05, from the elastic constants"], "in_general": "The elastic constants, from strained cells in the ground state's own method, give the speeds and the Debye temperature. Cahill's model gives the conductivity of a glass, and Slack's formula a rough one for the crystal, with no scattering calculated and the anharmonicity guessed from Poisson's ratio. In our test on 51 measured crystals, with r²SCAN's elastic constants, Slack's was typically off by a factor of 2.6, either way. The ground state's own program gives the stresses. Our own scripts fit the elastic constants to them, and apply the published formulas."}, "values": {"longitudinal_sound_speed_of_a_polycrystal_in_km/s": 4.39, "shear_sound_speed_of_a_polycrystal_in_km/s": 2.28, "Debye_mean_of_the_sound_speeds_in_km/s": 2.52, "highest_sound_speed_in_any_direction_in_km/s": 4.95, "lowest_sound_speed_in_any_direction_in_km/s": 1.72, "acoustic_impedance_of_a_polycrystal_in_MRayl": 26.9, "Debye_temperature_from_the_elastic_constants_in_K": 319, "least_lattice_thermal_conductivity_at_300_K_by_Cahill's_model_in_W/(m_K)": 0.83, "lattice_thermal_conductivity_at_300_K_by_Slack's_formula_in_W/(m_K)": 2.0}, "structure": {"origin_choice": 2, "cell": {"a": 5.246, "c": 11.333}, "sites": [["Ca", "4a", 0, 0.25, 0.125], ["W", "4b", 0, 0.25, 0.625], ["O", "16f", 0.1527, 0.008, 0.7113]], "relaxed_in": "AM05", "starting_structure": "a measured one from the Crystallography Open Database"}, "notes_on_the_results": {"notes": ["Sound, from the elastic constants by VASP's AM05: in a polycrystal 4.39 km/s lengthwise and 2.28 in shear, from a bulk modulus of 75.6 GPa, a shear modulus of 31.7 GPa and a density of 6.13 g/cm³. Its acoustic impedance is 26.9 MRayl.", "The three waves' speeds in km/s are 4.75, 2.23 and 2.12 along a; 4.43, 2.12 and 2.12 along c. Over all directions they range from 1.72 to 4.95.", "Debye temperature: 319 K, from a mean speed of 2.52 km/s, which is over the single crystal's directions and weights the slowest waves most.", "Cahill's model gives 0.83 W/(m K) at 300 K for the conductivity that its lattice would have as a glass, which is roughly the least that it could have.", "Slack's formula gives 2 W/(m K) at 300 K, for 12 atoms in the primitive cell and a Grüneisen parameter of 1.88, which is only guessed from Poisson's ratio, 0.32. No scattering of phonons was calculated."]}, "run_times": {"this_calculation": ["The learned potential PET-OMat, finite-difference Hessian to precondition DFT's relaxation, 5 runs (12 atoms): 7 to 14 s each on 4 vCPUs (AMD EPYC), summing to 61 s.", "VASP, AM05 relaxation in a fixed cell for the elastic constants, 5 runs (12 atoms, 128 k-points): from 2.3 min (3 steps) to 13 min (5 steps) on 16 vCPUs, summing to 36 min.", "Together these used 9.6 vCPU-hours."]}}